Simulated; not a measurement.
{"formula": "Mn5Rh6Al", "space_group": "Immm", "property": "altermagnetism and spin splitting", "method": {"name": "r²SCAN", "program": "dft", "known_error": "Its classing of a given order agreed with a second analysis for all 137 antiferromagnets in our tests, so it is as sure as the calculated order and structure."}, "notes": ["These values belong to the calculated collinear order, which may well not be the real one, and another order would have others.", "The remaining notes are on the crystal's structure and ground state.", "A non-collinear magnetic order, of which none was calculated, may be lower.", "r²SCAN can give a metal moments that are too large, or that the real one lacks, and can choose the wrong order.", "r²SCAN's large moments on Mn made several metals' volumes over 5% too large in our tests."], "caution": "The crystal's structure or ground state is in some doubt; see the notes after the results.", "structure": {"cell": {"a": 4.317, "b": 5.953, "c": 12.946}, "sites": [["Mn", "2a", 0, 0, 0], ["Mn", "4i", 0, 0, 0.331], ["Mn", "4j", 0.5, 0, 0.1661], ["Rh", "4h", 0, 0.242, 0.5], ["Rh", "8l", 0, 0.2536, 0.1644], ["Al", "2d", 0.5, 0, 0.5]], "relaxed_in": "r²SCAN", "starting_structure": "a calculated one from the Alexandria database"}, "values": {"is_altermagnet": false, "largest_spin_moment_within_a_sphere_μB": 3.89}, "ground_state": {"method": "r²SCAN", "program": "dft", "energy_above_hull_meV_per_atom": 1, "magnetic_order": "antiferromagnetic"}, "notes_on_the_results": {"notes": ["In the calculated order, spins are opposed in half of the Mn2–Mn3 pairs at 2.98 Å and in none at 3.04 Å. An element's sites are numbered as they come in the structure. The real crystal's pattern can be another.", "It isn't an altermagnet, since a translation takes one spin's atoms to the other's, which makes the two spins' bands the same at every k-point. None of the orders that were searched is one.", "The remaining notes are on the crystal's structure and ground state.", "In its magnetic order, a distortion strains the crystal by up to 0.3%, which is averaged out in the structure that is given."]}}